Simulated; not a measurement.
{"formula": "Cu2V2O7", "space_group": "C2/m", "property": "magnetic ground state among collinear orders", "method": {"name": "r²SCAN", "program": "dft", "known_error": "On insulators without a U in our tests, it told rightly whether a magnet has a net moment or is an antiferromagnet in 124 of 135, missed measured ordered moments by 0.4 μB on average, and gave an order to 9 of 22 that really have none. Its competing phases and elements may have used one too. Put on one zero, their energies agreed within 0.13 meV per atom in nine of ten, but about one magnetic run in fifty ended in another state."}, "notes": ["The moments are spins alone, and a site's is that within a sphere whose radius is about 0.4 of its atom's shortest bond.", "A label such as O3 counts that element's sites, in the structure's order."], "caution": "Some of these results are doubtful; see the notes after them.", "values": {"magnetic_order": "antiferromagnetic", "kind_of_order_is_decided_in_this_method": true, "net_moment_μB_per_formula_unit": 0.0, "site_moments_μB": {"Cu": [0.65, -0.65], "O3": [0.05, -0.05]}, "list_of_orders": [{"order": "the ground state's order (spins opposed in all of the Cu–Cu pairs at 2.92 Å, all at 3.96 Å, none at 5.11 Å and all at 5.14 Å)", "energy_meV_per_magnetic_atom": -14.5}, {"order": "spins opposed in all of the Cu–Cu pairs at 2.92 Å, none at 3.96 Å, all at 5.11 Å and all at 5.14 Å", "energy_meV_per_magnetic_atom": -12.4}, {"order": "spins opposed in none of the Cu–Cu pairs at 2.92 Å, none at 3.96 Å, all at 5.11 Å and all at 5.14 Å", "energy_meV_per_magnetic_atom": -9.5}, {"order": "spins opposed in none of the Cu–Cu pairs at 2.92 Å, half at 3.96 Å, none at 5.11 Å and half at 5.14 Å", "energy_meV_per_magnetic_atom": -8.8}, {"order": "parallel spins", "energy_meV_per_magnetic_atom": 0}]}, "structure": {"cell": {"a": 7.612, "b": 8.167, "c": 5.103, "beta": 113.43}, "sites": [["Cu", "4g", 0, 0.3199, 0], ["V", "4i", 0.1993, 0, 0.4105], ["O", "2c", 0, 0, 0.5], ["O", "4i", 0.4013, 0, 0.7348], ["O", "8j", 0.1895, 0.1677, 0.2164]], "relaxed_in": "r²SCAN", "starting_structure": "a calculated one from the Alexandria database"}, "ground_state": {"method": "r²SCAN", "program": "dft", "energy_above_hull_meV_per_atom": 15}, "notes_on_the_results": {"notes": ["By their coarse meshes of k-points, the list's energies can be several meV off.", "The crystal lies 15 meV per atom above another structure of this formula, a measured one (COD 9009357) in space group C2/c.", "Spins are opposed in all of the Cu–Cu pairs at 2.94 Å and in all at 3.97 Å. The spins form alternating (110) layers, 1.9 to 3.4 Å apart.", "This is the lowest state found from 13 collinear starts. The list's distances and energies, per Cu, are from rougher runs with fewer k-points, on the structure relaxed from parallel spins. With the two compared states relaxed and with the full k-points, this state lies 15.4 meV per Cu below parallel spins. The list leaves out further states, from −7.7 up.", "Without a U, the gap in r²SCAN of a compound with moments on an open d shell can be several times too narrow."]}}